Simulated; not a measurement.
{"series": "Capture at the levels of Au_Ga in zinc-blende GaP", "what_changes": "the charge", "about": "These values are gathered from the members' own records, and the series may have further members that aren't given here. A pair of members is compared in the methods that have both. The methods disagree on it if two put it in opposite orders, each by more than any stated margin, and it's otherwise too close to tell if one is within that margin. Signs are counted likewise. A percentage is null where the mean size is within the margin. Agreement between methods doesn't show that they're right.", "quantities": [{"quantity": "the level above the valence band, in eV", "methods_and_checks": ["DFT, in supercells of 120 to 224 sites, with the screened hybrid HSE06, r²SCAN with 1/ε∞ of exact exchange (DD-r²SCAN), the middle-range hybrid HISS and plain r²SCAN. Each has its own band edges and its own curves, along the line between the two charges' minima. A small v is a vacancy. HSE06's levels passed their lab check, missing 55 measured ones, mostly in Si, Ge and GaN, by 0.13 eV on average (10% of the gap), while HISS's and r²SCAN's failed it. HSE06's differences within a host missed by 0.14 eV, nearly their own mean size, its only three in oxides were about 0.4 eV too shallow, and no gate oxide or silicon nitride was checked."], "members": [{"member": "(+1/0)", "note": "Its own record has further notes. It's outside the gap in r²SCAN.", "HSE06": 0.07, "DD-r²SCAN": 0.13, "HISS": 0.15, "r²SCAN": -0.03}, {"member": "(0/-1)", "note": "Its own record has further notes.", "HSE06": 0.57, "DD-r²SCAN": 0.63, "HISS": 0.69, "r²SCAN": 0.44}, {"member": "(-1/-2)", "HSE06": 1.02, "DD-r²SCAN": 1.07, "HISS": 1.18, "r²SCAN": 0.84}], "agreement": {"margin": 0.03, "all methods": {"on_each_member's_sign": {"disagree": 0}, "on_each_pair's_order": {"agree": 3, "disagree": 0}}, "DD-r²SCAN against HSE06": {"on_each_member's_sign": {"agree": 3, "disagree": 0}, "on_each_pair's_order": {"agree": 3, "disagree": 0}, "mean_difference": 0.0567, "mean_absolute_difference_as_percent_of_the_mean_size": 10.2}, "HISS against HSE06": {"on_each_member's_sign": {"agree": 3, "disagree": 0}, "on_each_pair's_order": {"agree": 3, "disagree": 0}, "mean_difference": 0.12, "mean_absolute_difference_as_percent_of_the_mean_size": 21.7, "mean_absolute_difference_in_changes_between_members_as_percent_of_their_mean_size": 8.4}, "r²SCAN against HSE06": {"on_each_member's_sign": {"disagree": 0}, "on_each_pair's_order": {"agree": 3, "disagree": 0}, "mean_difference": -0.137, "mean_absolute_difference_as_percent_of_the_mean_size": 24.7, "mean_absolute_difference_in_changes_between_members_as_percent_of_their_mean_size": 8.4}}}, {"quantity": "the mean of the two charges' relaxation energies, in eV", "methods_and_checks": ["DFT, in supercells of 120 to 224 sites, with the screened hybrid HSE06, r²SCAN with 1/ε∞ of exact exchange (DD-r²SCAN), the middle-range hybrid HISS and plain r²SCAN. Each has its own band edges and its own curves, along the line between the two charges' minima. A small v is a vacancy. These missed their lab check: 20 in HSE06, mostly in GaN, were too large by 0.17 eV on average (53% of their mean), as an offset and not a factor, though changes within a host were good to 28%."], "members": [{"member": "(+1/0)", "note": "Its own record has further notes.", "HSE06": 0.16, "DD-r²SCAN": 0.16, "HISS": 0.18, "r²SCAN": 0.14}, {"member": "(0/-1)", "note": "Its own record has further notes.", "HSE06": 0.15, "DD-r²SCAN": 0.14, "HISS": 0.17, "r²SCAN": 0.12}, {"member": "(-1/-2)", "HSE06": 0.15, "DD-r²SCAN": 0.14, "HISS": 0.16, "r²SCAN": 0.13}], "agreement": {"margin": 0.03, "all methods": {"on_each_member's_sign": {"agree": 3, "disagree": 0}, "on_each_pair's_order": {"agree": 0, "disagree": 0, "too_close_to_tell": 3}}, "DD-r²SCAN against HSE06": {"on_each_member's_sign": {"agree": 3, "disagree": 0}, "on_each_pair's_order": {"agree": 0, "disagree": 0, "too_close_to_tell": 3}, "mean_difference": -0.00667, "mean_absolute_difference_as_percent_of_the_mean_size": 4.3, "mean_absolute_difference_in_changes_between_members_as_percent_of_their_mean_size": null}, "HISS against HSE06": {"on_each_member's_sign": {"agree": 3, "disagree": 0}, "on_each_pair's_order": {"agree": 0, "disagree": 0, "too_close_to_tell": 3}, "mean_difference": 0.0167, "mean_absolute_difference_as_percent_of_the_mean_size": 10.9, "mean_absolute_difference_in_changes_between_members_as_percent_of_their_mean_size": null}, "r²SCAN against HSE06": {"on_each_member's_sign": {"agree": 3, "disagree": 0}, "on_each_pair's_order": {"agree": 0, "disagree": 0, "too_close_to_tell": 3}, "mean_difference": -0.0233, "mean_absolute_difference_as_percent_of_the_mean_size": 15.2, "mean_absolute_difference_in_changes_between_members_as_percent_of_their_mean_size": null}}}, {"quantity": "the classical barrier to capturing a hole, in eV, where the level is in the gap and the curves give one under 2.5", "methods_and_checks": ["DFT, in supercells of 120 to 224 sites, with the screened hybrid HSE06, r²SCAN with 1/ε∞ of exact exchange (DD-r²SCAN), the middle-range hybrid HISS and plain r²SCAN. Each has its own band edges and its own curves, along the line between the two charges' minima. A small v is a vacancy. These missed their lab check: half of 16 in HSE06 were 0.12 to 2.3 eV where the measured activation energy is under 0.09, so a high one doesn't show that the real capture is slow."], "members": [{"member": "(+1/0)", "note": "Its own record has further notes.", "HSE06": 0.01, "DD-r²SCAN": 0.0, "HISS": 0.0}, {"member": "(0/-1)", "note": "Its own record has further notes. HSE06's, DD-r²SCAN's, HISS's and r²SCAN's rest on an extended curve."}, {"member": "(-1/-2)", "note": "HSE06's, DD-r²SCAN's, HISS's and r²SCAN's rest on an extended curve."}]}]}